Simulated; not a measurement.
{"formula": "La3AuC", "space_group": "C2/m", "property": "magnetic ground state among collinear orders", "method": {"name": "r²SCAN", "program": "dft", "known_error": "On metals with no moment on V to Ni or in an f shell in our tests, it told rightly whether a magnet has a net moment or is an antiferromagnet in 4 of 7, gave moments to 7 of 18 that have no magnetic order, and made weak magnets' moments several times too large. Its competing phases and elements may have used any of our builds. Put on one zero, their energies agreed within 0.13 meV per atom in nine of ten, but about one magnetic run in fifty ended in another state."}, "notes": ["The moments are spins alone, and a site's is that within a sphere whose radius is about 0.4 of its atom's shortest bond.", "A label such as La1 counts that element's sites, in the structure's order.", "The values leave out spin–orbit coupling."], "caution": "Some of these results are doubtful; see the notes after them.", "values": {"magnetic_order": "antiferromagnetic", "kind_of_order_is_decided_in_this_method": true, "net_moment_μB_per_formula_unit": 0.0, "site_moments_μB": {"La1": [0.06, -0.06], "La2": [0.05, -0.05], "La3": [0.06, -0.06], "C": [0.04, -0.04]}, "list_of_orders": [{"order": "the ground state's order", "energy_meV_per_magnetic_atom": -4.9}, {"order": "parallel spins", "energy_meV_per_magnetic_atom": 0}, {"order": "no moments", "energy_meV_per_magnetic_atom": 1.8}]}, "structure": {"cell": {"a": 14.744, "b": 3.907, "c": 9.541, "beta": 93.89}, "sites": [["La", "4i", 0.0438, 0, 0.2071], ["La", "4i", 0.2443, 0, 0.8124], ["La", "4i", 0.3541, 0, 0.4835], ["Au", "4i", 0.4006, 0, 0.0571], ["C", "4i", 0.197, 0, 0.3462]], "relaxed_in": "r²SCAN", "starting_structure": "a calculated one from the Alexandria database"}, "ground_state": {"method": "r²SCAN", "program": "dft", "energy_above_hull_meV_per_atom": 40}, "notes_on_the_results": {"notes": ["By their coarse meshes of k-points, the list's energies can be several meV off.", "Spins are parallel out to 3.91 Å, and opposed in all of the La2–La2 pairs at 4.07 Å and in all of the La1–La1 pairs at 4.07 Å. The spins form (001) layers 2.9 to 3.8 Å apart, three up and three down. Only some starts reach its moments, and DFT often gives such a metal moments that the real one lacks, so this one's may not be real.", "This is the lowest state found from seven collinear starts. The list's distances and energies, per La, are from rougher runs with fewer k-points, on the structure relaxed from parallel spins. With the full k-points, and relaxed only where that promised a gain, this state lies 4.9 meV per La below parallel spins. Relaxing this order promised next to no gain, so its structure is the one to which the parallel start relaxed. Most of the moment lies outside the spheres of the atoms that count as magnetic, so these energies aren't couplings between those atoms' spins."]}}